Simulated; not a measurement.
{"formula": "La3AuGe3", "space_group": "Imm2", "property": "orbital make-up of the electronic states", "method": {"name": "r²SCAN, with Löwdin's projections of the states", "program": "our DFT code", "known_error": "In our tests on 61 crystals, our DFT code and VASP agreed within 0.05 eV on a centre and 1 point on a share nine times in ten, but another choice of orbitals often changes a share by 10 to 60% of itself, and typically moves a centre by 0.1 eV, or by 0.3 for an early metal's d and 0.7 for a metal's p."}, "notes": ["Our DFT code projects the states on free atoms' orbitals, made orthogonal by Löwdin's method, and our own script averages over energy, so counts and shares are approximate.", "A shell's centre is the mean energy of the middle 80% of its filled states, over all its element's atoms, and its marks are the means around their 10% and 90% points. Its count includes its share of the bonds, so a formally empty shell has one too.", "Energies are from the Fermi level, and states are counted down to −12 eV, or −17 for La 5d, Ge 4s and Ge 4p. A shell may have gaps between its marks, so its centre is a mean and needn't be a level. Weight in a distant band can pull a mark far out, and the centre too.", "Densities of states are of both spins, and are converged to about 5%, except beside narrow peaks and in dips. Those at the Fermi level are averaged over about 0.1 eV, so beside a steep edge they take in its tail.", "The rest of the states lies in shells that aren't named, such as most elements' outer s, or in no orbital, as between the atoms. Most metals' empty p shells aren't projected on, so their neighbours' counts and shares take in part of that weight.", "The d shell of La is wide enough to take in part of the neighbours' states, so its weight in the filled states and at the Fermi level can be too high.", "The f shell of La is empty in the free atom, so its count is mixed in from other states, and its weight in the filled states and at the Fermi level depends much on the projection.", "These states are calculated without spin–orbit coupling, which would split Au 5d."], "caution": "The crystal's structure or ground state is in some doubt; see the notes after the results.", "values": {"filled_shells": {"La 5d": {"electrons_per_atom": 2.1, "centre_eV": -2.03, "lower_mark_eV": -7.0, "upper_mark_eV": -0.3}, "La 4f": {"electrons_per_atom": 0.1, "centre_eV": -1.62, "lower_mark_eV": -5.5, "upper_mark_eV": -0.2}, "Au 5d": {"electrons_per_atom": 9.5, "centre_eV": -5.21, "lower_mark_eV": -6.1, "upper_mark_eV": -4.1}, "Ge 4s": {"electrons_per_atom": 1.4, "centre_eV": -8.47, "lower_mark_eV": -10.4, "upper_mark_eV": -4.3}, "Ge 4p": {"electrons_per_atom": 2.9, "centre_eV": -2.44, "lower_mark_eV": -5.9, "upper_mark_eV": -0.8}}, "states_at_the_fermi_level_per_eV_per_atom": 0.4, "mean_states_per_eV_per_atom_in_ranges_from_the_fermi_level": {"−1.5 to 0 eV": 0.66, "−0.3 to 0 eV": 0.51, "0 to 0.3 eV": 0.56, "0 to 1.5 eV": 0.66}, "shares_at_the_fermi_level_percent": {"La 5d": 63, "Ge 4p": 18, "La 4f": 7, "Ge 4s": 3, "Au 5d": 2, "the rest": 8}, "states_at_the_fermi_level_per_eV_per_atom_of_its_element": {"La 5d": 0.59, "La 4f": 0.062, "Au 5d": 0.055, "Ge 4s": 0.024, "Ge 4p": 0.16}}, "structure": {"cell": {"a": 4.277, "b": 4.449, "c": 19.156}, "sites": [["La", "2a", 0, 0, 0], ["La", "2a", 0, 0, 0.368], ["La", "2b", 0, 0.5, 0.6813], ["Au", "2b", 0, 0.5, 0.2494], ["Ge", "2a", 0, 0, 0.5385], ["Ge", "2a", 0, 0, 0.8278], ["Ge", "2b", 0, 0.5, 0.1187]], "relaxed_in": "r²SCAN", "starting_structure": "a calculated one from the Alexandria database"}, "ground_state": {"method": "r²SCAN", "program": "our DFT code", "energy_above_hull_meV_per_atom": 46, "magnetic_order": "antiferromagnetic"}, "notes_on_the_results": {"notes": ["Within 1.5 eV of the Fermi level the density of states, per eV and atom and averaged over about 0.1 eV, is highest (1.26) at the upper end of that range. Within 1.5 eV of the Fermi level it is lowest (0.39) at +0.90 eV.", "The remaining notes are on the crystal's structure and ground state.", "Only some starts reach its moments, and DFT often gives such a metal moments that the real one lacks, so this one's may not be real."]}, "run_times": {"this_property": ["Our DFT code, r²SCAN single point with density of states (14 atoms, 192 k-points, 900-point k-mesh for the density of states, spin-polarised): 3.0 min on 16 vCPUs (AMD EPYC)."]}}